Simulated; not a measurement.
{"formula": "Li7CrN4", "space_group": "P4_2/nmc", "property": "relaxed structure and formation energy", "method": {"name": "r²SCAN", "program": "dft", "known_error": "On compounds other than oxides and halides in our tests, it missed measured formation enthalpies by 0.06 eV per atom and volumes by 1.6% on average. Its competing phases and elements may have used any of our builds. Put on one zero, their energies agreed within 0.13 meV per atom in nine of ten, but about one magnetic run in fifty ended in another state."}, "notes": ["A learned potential took the relaxation's first steps, and DFT finished it. No distortion of lower symmetry was looked for, except any that an order of spins or orbitals brings, so the crystal may be unstable against one.", "The hull is built from a list of measured and predicted phases of these elements, in the same method. Most of those were relaxed by a learned potential and then loosely by DFT, which in a few left the potential's cell as it was.", "In our tests the cohesive energies of 22 transition metals missed by 0.4 eV per atom on average, and a compound carries its elements' errors in proportion.", "A label such as Li1 counts that element's sites, in the structure's order.", "The formation energy is relative to bcc Li, antiferromagnetic bcc Cr and N₂ molecules.", "Our list of phases has no other structure of this formula, so none was compared.", "r²SCAN can choose the wrong magnetic order, or give one to a crystal that really has none."], "caution": "Some of these results are doubtful; see the notes after them.", "values": {"formation_energy_eV_per_atom": -0.735, "energy_above_hull_meV_per_atom": 0, "cohesive_energy_eV_per_atom": 3.54, "band_gap_eV": 0.09, "gap_is_direct": false, "least_direct_gap_eV": 0.17, "density_g_per_cm3": 2.42, "volume_Å3_per_atom": 8.95, "magnetic_order": "antiferromagnetic", "kind_of_order_is_decided_in_this_method": true, "net_moment_μB_per_formula_unit": 0.0, "dimensions_of_bonding": 3, "is_polar": false, "nearest_neighbours_Å": {"Cr–N": 1.81, "Li–N": 2.03}, "neighbours": {"Li1": "4 N at 2.06 Å [LiN₄ tetrahedron, angles 94 to 118°]", "Li2": "4 N (2 at 2.08 and 2 at 2.32 Å) [LiN₄ tetrahedron, uneven bonds, angles 104 to 124°]", "Li3": "4 N (2 at 2.03 and 2 at 2.12 Å) [LiN₄ tetrahedron, angles 92 to 116°]", "Cr": "4 N at 1.81 Å [CrN₄ tetrahedron]", "N": "1 Cr at 1.81 Å and 7 Li at 2.03 to 2.32 Å [NCrLi₇ cube]"}, "shortest_distances_of_other_pairs_Å": {"Li–Li": 2.24, "Li–Cr": 2.4}, "lowest_mixture_of_other_formulas": [{"formula": "Li6CrN4", "space_group": "P4_2/nmc", "share_of_atoms": 0.917, "formation_energy_eV_per_atom": -0.79, "structure_is_from": "the Materials Project"}, {"formula": "Li", "share_of_atoms": 0.083}], "energy_above_that_mixture_meV_per_atom": -11}, "structure": {"origin_choice": 2, "cell": {"a": 6.687, "c": 4.804}, "sites": [["Li", "2a", 0.75, 0.25, 0.75], ["Li", "4d", 0.25, 0.25, 0.1599], ["Li", "8f", 0.0128, 0.9872, 0.25], ["Cr", "2b", 0.75, 0.25, 0.25], ["N", "8g", 0.25, 0.524, 0.9571]], "relaxed_in": "r²SCAN", "before_relaxation": {"source": "a guess, made by putting other elements into another crystal's structure, and relaxing or resizing it with learned potentials", "space_group": "P4_2/nmc", "origin_choice": 2, "cell": {"a": 6.665, "c": 4.806}, "sites": [["Li", "2a", 0.75, 0.25, 0.75], ["Li", "4d", 0.25, 0.25, 0.1649], ["Li", "8f", 0.0116, 0.9884, 0.25], ["Cr", "2b", 0.75, 0.25, 0.25], ["N", "8g", 0.25, 0.5244, 0.9591]]}}, "notes_on_the_results": {"notes": ["Through its 4 N, Li1 shares edges with 4 Li and 2 Cr, and corners with 16 Li (Li–N–Li 109 to 175°). Through its 4 N, Li2 shares edges with 6 Li, and corners with 12 Li (Li–N–Li 97 to 175°) and 4 Cr. Through its 4 N, Li3 shares edges with 5 Li and 1 Cr, and corners with 14 Li (Li–N–Li 97 to 165°) and 2 Cr. Through its 4 N, Cr shares edges with 6 Li, and corners with 16 Li.", "The relaxed crystal is itself among the listed phases, one built by analogy with a form of Li₇VN₄.", "The band gap is indirect, from A to M. The least direct gap lies at A.", "Calculated moments can open a gap as narrow as this crystal's in one that is really a metal, as r²SCAN's do in TaSe₂, though a real gap may also be wider."]}, "run_times": {"relaxation_and_ground_state": ["The learned potential PET-OMat, first guess at the structure, which DFT may not use (24 atoms): 9 s on 4 vCPUs (AMD EPYC).", "r²SCAN single point, 2 runs (24 atoms): 6 s (144 k-points, light settings) and 7 s (48 k-points, spin-polarised) on 4 vCPUs (AMD EPYC).", "r²SCAN single point, 17 runs (spin-polarised): from 6 s (24 atoms, 144 k-points, light settings) to 19 s (24 atoms, 432 k-points) on 16 vCPUs (AMD EPYC), summing to 3.4 min.", "r²SCAN relaxation (24 atoms, 180 k-points, spin-polarised, 6 steps): 17 s on 16 vCPUs (AMD EPYC).", "r²SCAN single point with band energies, 3 runs (24 atoms, 432 k-points, spin-polarised): from 17 s (bands at 13 k-points) to 26 s (bands at 118 k-points) on 16 vCPUs (AMD EPYC), summing to 63 s.", "Together these used 76 vCPU-minutes."]}}